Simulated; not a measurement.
{"formula": "ZrSnSe3S", "space_group": "Pmn2_1", "property": "Mössbauer parameters", "of": {"nucleus": "119Sn"}, "method": {"name": "r²SCAN+rVV10", "program": "dft", "known_error": "In our tests its isomer shifts missed 27 measured ones by 0.12 mm/s on average, and its splittings were typically a quarter off, and too large for tin(II)."}, "notes": ["The parameters are for atoms at rest. Velocities are for the γ ray of 23.87 keV. The splitting has the sign of eQVzz, for the excited level's tabulated quadrupole moment Q of −132 mb (Stone, IAEA, INDC(NDS)-0833, 2021).", "The isomer shift is against CaSnO₃ or SnO₂, from the density at the nucleus by a straight line that is fitted to the measured shifts of 27 sites. How well it ranks similar crystals hasn't been tested.", "Spin–orbit coupling is left out, which can move the gradients at and beside Sn. In our tests it moved some heavy elements' by next to nothing, and Bi's in Bi₂Se₃ by over half.", "The remaining notes are on the crystal's structure and ground state.", "With spin–orbit coupling a gap in r²SCAN+rVV10 is usually too narrow, so it needn't be nearer the real one than the gap without."], "caution": "The crystal's structure or ground state is in some doubt; see the notes after the results.", "structure": {"cell": {"a": 3.763, "b": 6.657, "c": 12.329}, "sites": [["Zr", "2a", 0, 0.0911, 0], ["Sn", "2a", 0, 0.4014, 0.4752], ["Se", "2a", 0, 0.0628, 0.3603], ["Se", "2a", 0, 0.4161, 0.8579], ["Se", "2a", 0, 0.7376, 0.1124], ["S", "2a", 0, 0.7494, 0.6035]], "relaxed_in": "r²SCAN+rVV10", "starting_structure": "a calculated one from the Open Quantum Materials Database"}, "values": {"sites": {"Sn": {"isomer_shift_mm_per_s": 1.41, "quadrupole_splitting_mm_per_s": -0.56, "Vzz_1e21_V_per_m2": 6.77, "asymmetry": 0.02, "Vzz_axis": "along its bonds to S and Se"}}}, "ground_state": {"method": "r²SCAN+rVV10", "program": "dft", "energy_above_hull_meV_per_atom": 74, "magnetic_order": "none"}, "notes_on_the_results": {"notes": ["By Löwdin's projections, Sn's valence shell holds 1.25 s and 2.05 p electrons, of which the p orbital along the axis of Vzz holds 0.66 electrons, and the two across it 0.69 each on average. These counts move charge from anions to cations, so they compare only between sites with like neighbours, and to about 0.03 electron. In our tests an imbalance of under 0.2 electron followed the gradient poorly. In a few test crystals an s electron was worth about +3.6 mm/s of shift, and a p electron −0.4.", "The remaining notes are on the crystal's structure and ground state.", "The crystal's relaxation moved far from the starting structure.", "In r²SCAN+rVV10, a gap as narrow as this crystal's is often half the real one, or less.", "Spin–orbit coupling takes the ground state's density of states at the Fermi level from 0.00 to 0.04 per eV per atom."]}, "run_times": {"this_property": ["r²SCAN+rVV10 single point with electric field gradients (12 atoms, 112 k-points): 36 s on 4 vCPUs (AMD EPYC).", "r²SCAN+rVV10 single point (12 atoms, 112 k-points): 45 s on 4 vCPUs (AMD EPYC).", "Together these used 5.4 vCPU-minutes."]}}